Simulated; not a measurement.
{"formula": "ScHf2In3", "space_group": "P4/mmm", "property": "magnetic moments under pressure", "method": {"name": "r²SCAN, from cells of slightly less and more volume with the shape and atoms relaxed, at 0 K", "program": "dft", "known_error": "In our tests of r²SCAN on three strongly magnetic metals, the net moment's fall with pressure was within 12% of the measured one in two of them, but three times too small in YFe₂, and in 29 crystals whose d ln m/d ln V was 1 or more, another meta-GGA found no magnetic order in half, and typically differed by a factor of two in the rest."}, "notes": ["The values leave out spin–orbit coupling.", "The remaining notes are on the crystal's structure and ground state.", "r²SCAN can give a metal moments that are too large, or that the real one lacks, and can choose the wrong order."], "caution": "The crystal's structure or ground state is in some doubt; see the notes after the results.", "structure": {"cell": {"a": 3.123, "c": 13.28}, "sites": [["Sc", "1a", 0, 0, 0], ["Hf", "2g", 0, 0, 0.3355], ["In", "1d", 0.5, 0.5, 0.5], ["In", "2h", 0.5, 0.5, 0.1683]], "relaxed_in": "r²SCAN", "starting_structure": "a calculated one from the Alexandria database"}, "values": {"log_moment_slope_with_log_volume": 0.85, "hydrostatic_bulk_modulus_GPa": 94.0}, "ground_state": {"method": "r²SCAN", "program": "dft", "energy_above_hull_meV_per_atom": 1, "magnetic_order": "antiferromagnetic", "kind_of_order_is_decided_in_this_method": false}, "notes_on_the_results": {"notes": ["With 2% less and more volume (steps of 0.02 in ln V), and the shape and atoms relaxed, in the same magnetic order, the pressure changes by +1.95 and −1.81 GPa, which is a bulk modulus of 94.0 GPa. Each 1% of volume changes a by 0.33% and c by 0.34%.", "The integral of the spin density's size, which is 0.12 μB per atom, changes by −1.66% when squeezed and by +1.75% when stretched, so d ln m/d ln V is 0.85.", "The remaining notes are on the crystal's structure and ground state.", "The magnetic order is undecided, since the lowest states are too close to rank with confidence."]}, "run_times": {"this_property": ["r²SCAN relaxation in a fixed cell, 5 runs (12 atoms, 338 k-points, spin-polarised): from 20 s (2 steps) to 69 s (3 steps) on 16 vCPUs, summing to 3.3 min."]}}